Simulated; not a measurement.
{"formula": "KPuMo2O8", "space_group": "P-3m1", "property": "electric field gradients and quadrupole couplings", "method": {"name": "r²SCAN+U (U = 1 eV on Pu and 2.7 eV on Mo)", "program": "dft", "known_error": "In our tests on 74 crystals, none a known magnet or with a U, 83 quadrupole couplings lay typically 10% from the measured ones, but small ones can be far off, and in four salts with nearly degenerate d orbitals Fe's Mössbauer splittings were mostly 1.6 to 3 times too large."}, "notes": ["The gradients are for atoms at rest. Vzz is the tensor's principal value of largest size. A coupling is the size of eQVzz/h, for the isotope's tabulated quadrupole moment Q (Stone, IAEA, INDC(NDS)-0833, 2021). A site's number counts its element's sites in the structure's order.", "Spin–orbit coupling is left out, which can move the gradients at and beside Pu. In our tests it moved some heavy elements' by next to nothing, and Bi's in Bi₂Se₃ by over half.", "The gradients are those of the magnetic state, whose order, uneven filling of the orbitals or slight distortion can give a site a gradient or an asymmetry that the structure's symmetry forbids. Where it makes a site's atoms differ, the largest is given. An NQR line leaves out the hyperfine field of that order, which would split it.", "The remaining notes are on the crystal's structure and ground state.", "With spin–orbit coupling a gap in r²SCAN+U is usually too narrow, so it needn't be nearer the real one than the gap without.", "r²SCAN+U can choose the wrong magnetic order, or give one to a crystal that really has none."], "caution": "The crystal's structure or ground state is in some doubt; see the notes after the results.", "structure": {"cell": {"a": 5.964, "c": 7.564}, "sites": [["K", "1a", 0, 0, 0], ["Pu", "1b", 0, 0, 0.5], ["Mo", "2d", "1/3", "2/3", 0.2189], ["O", "2d", "1/3", "2/3", 0.9913], ["O", "6i", 0.1702, 0.8298, 0.2969]], "relaxed_in": "r²SCAN+U (U = 1 eV on Pu and 2.7 eV on Mo)", "starting_structure": "a calculated one from the Open Quantum Materials Database"}, "values": {"sites": {"K": {"Vzz_1e21_V_per_m2": -2.38, "asymmetry": 0.0, "Vzz_axis": "along c", "isotope": "39K", "quadrupole_coupling_size_MHz": 3.46, "highest_NQR_line_MHz": 1.73}, "Pu": {"Vzz_1e21_V_per_m2": null}, "Mo": {"Vzz_1e21_V_per_m2": -0.018, "asymmetry": 0.31, "isotope": "95Mo", "quadrupole_coupling_size_MHz": 0.0094, "highest_NQR_line_MHz": 0.0028}, "O1": {"Vzz_1e21_V_per_m2": 0.4, "asymmetry": 0.01, "isotope": "17O", "quadrupole_coupling_size_MHz": 0.251, "highest_NQR_line_MHz": 0.075}, "O2": {"Vzz_1e21_V_per_m2": 2.75, "asymmetry": 0.29, "isotope": "17O", "quadrupole_coupling_size_MHz": 1.7, "highest_NQR_line_MHz": 0.502}}}, "ground_state": {"method": "r²SCAN+U", "program": "dft", "energy_above_hull_meV_per_atom": 46, "magnetic_order": "ferromagnetic", "kind_of_order_is_decided_in_this_method": false}, "notes_on_the_results": {"notes": ["In 10²¹ V/m², Vzz comes out as −17.2 (asymmetry 0.32) at Pu. That isn't given as a value, since the f shell may be partly filled, and this calculation can't be relied on for which of its orbitals are filled.", "The remaining notes are on the crystal's structure and ground state.", "The ground state's moments on plutonium are the spins alone, without the orbital moments that spin–orbit coupling brings. The real moments on plutonium, and their order, may be quite different, or they may vanish.", "The magnetic order is undecided, since the lowest states are too close to rank with confidence.", "The electrons with a U may settle in several states, and this is the lowest that a search found in this cell."]}, "run_times": {"this_property": ["r²SCAN+U single point with electric field gradients (12 atoms, 196 k-points, spin-polarised): 41 s on 16 vCPUs (Intel Xeon)."]}}